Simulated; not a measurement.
{"formula": "Ti4Pd3Al2", "space_group": "C2/m", "property": "altermagnetism and spin splitting", "method": {"name": "r²SCAN", "program": "dft", "known_error": "Its classing of a given order agreed with a second analysis for all 137 antiferromagnets in our tests, so it is as sure as the calculated order and structure."}, "notes": ["The remaining notes are on the crystal's structure and ground state.", "r²SCAN can give a metal moments that are too large, or that the real one lacks, and can choose the wrong order."], "structure": {"cell": {"a": 9.33, "b": 4.152, "c": 8.181, "beta": 118.49}, "sites": [["Ti", "4i", 0.013, 0, 0.3376], ["Ti", "4i", 0.3285, 0, 0.1168], ["Pd", "2a", 0, 0, 0], ["Pd", "4i", 0.3351, 0, 0.451], ["Al", "4i", 0.3283, 0, 0.7738]], "relaxed_in": "r²SCAN", "starting_structure": "a calculated one from the Alexandria database"}, "values": {"is_altermagnet": false, "largest_spin_moment_within_a_sphere_μB": 0.71}, "ground_state": {"method": "r²SCAN", "program": "dft", "energy_above_hull_meV_per_atom": 14, "magnetic_order": "antiferromagnetic"}, "notes_on_the_results": {"notes": ["In the calculated order, spins are parallel out to 3.56 Å, and opposed in all of the Ti1–Ti2 pairs at 4.12 Å and in none of the Ti1–Ti1 pairs at 4.15 Å. An element's sites are numbered as they come in the structure. The real crystal's pattern can be another.", "It isn't an altermagnet, since a translation takes one spin's atoms to the other's, which makes the two spins' bands the same at every k-point. None of the orders that were searched is one."]}}